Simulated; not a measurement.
{"material": "amorphous Ta₈₃Hf₁₇ oxide", "family": "optical oxide films and glasses", "design": {"base": "Ta", "second": "Hf", "second_percent": 17, "third": null, "third_percent": 0, "fourth": null, "fourth_percent": 0}, "nominal_atomic_percent": {"Hf": 4.98, "O": 70.72, "Ta": 24.3}, "method": "One cell of this glass, which learned potentials quenched from the melt and DFT then relaxed. One cell's values scatter about the glass's. Springs kept the hot anions from pairing. So fast a quench leaves more disorder than a real glass has, and the composition may really crystallise or unmix. VASP then calculated the cells in r²SCAN+rVV10 at one k-point, without spin. A cell counts as relaxed if no force is over 0.15 eV/Å. A learned potential proposes how the ions follow a strain or a field, and directions in which it slides are pinned. That can leave one cell's modulus a fifth too high. The moduli are Voigt's averages, an upper bound. Neighbours are counted within 1.32 times the cation's usual distance to its three nearest anions, and their means are over the cations. The mean bond length averages each kind of bond's median. The formation energy is from the elements' crystals and molecules, whose runs had their own cutoff and k-meshes, with no correction. The electrons' responses are plain r²SCAN's. The spectrum is of independent electrons on a finer mesh, with the empty bands raised by HSE06's shift. Tauc's line is fitted where α is 30,000 to 200,000 per cm, and no gap is given where it ends well below the cells' lowest transitions. The index is at 633 nm, from ε∞ in a finite field, with that spectrum's dispersion.", "check_against_measurements": {"summary": "Against measurements on dense films and bulk glasses of oxides and oxynitrides, this method's mean error, and its root-mean-square error in a change, were: density 1% low and 5% (45 cases); Young's modulus 18% low and 21% (29 cases); index 1% high and 3% (34 cases); dielectric constant κ 3% low and 37% (76 cases); Tauc gap 13% low and 23% (31 cases, and 1 with no value). Over amorphous materials of all sorts, they were 1% high and 2% for 50 bond lengths, and 1% high and 13% for 53 coordination numbers. No formation energy or thermal conductivity was compared.", "properties": {"density": {"bar": "met", "least_change_taken_as_resolved": "12%"}, "Young's modulus": {"bar": "missed, with an error in a change of 21% (23% among films), against a bar of 11% and 64% for predicting no change", "least_change_taken_as_resolved": "26%"}, "refractive index": {"bar": "missed, with an error in a change of 4.1% among films, against a bar of 3.5% and 19% for predicting no change", "least_change_taken_as_resolved": "7%"}, "dielectric constant κ": {"bar": "missed, with an error in a change of 37% (45% among films), against a bar of 15% and 90% for predicting no change", "least_change_taken_as_resolved": "57%"}, "Tauc gap": {"bar": "missed, with an error in a change of 23%, against a bar of 9% and 39% for predicting no change", "least_change_taken_as_resolved": "26%"}, "mean bond length": {"bar": "missed, with an error in a change of 2.7% among films, against a bar of 2% and 22% for predicting no change", "least_change_taken_as_resolved": "4%"}, "mean coordination number": {"bar": "missed, with an error in a change of 13% (15% among films), against a bar of 10% and 69% for predicting no change", "least_change_taken_as_resolved": "17%"}}}, "atoms_in_the_cell": {"Hf": 5, "O": 70, "Ta": 24}, "density_g_per_cm3": 8.281, "youngs_modulus_gpa": 134.453, "mean_coordination": 6.241, "mean_bond_length_angstrom": 2.018, "formation_energy_ev_per_atom": -3.138, "static_dielectric_constant": 19.959, "refractive_index": 2.159, "tauc_gap_ev": 4.656, "bulk_modulus_gpa": 114.723, "shear_modulus_gpa": 51.528, "electronic_dielectric_constant": 4.472, "hse06_gap_between_levels_at_gamma_ev": 4.189, "failures": [], "structure_from_the_learned_potential": {"cubic_cell_side_angstrom": 10.859, "positions_angstrom": {"Hf": [[5.719, 7.209, 0.462], [10.153, 1.783, 6.797], [2.944, 9.753, 0.028], [0.368, 4.768, 5.602], [4.112, 4.711, 9.981]], "O": [[1.971, 5.351, 6.799], [6.748, 8.215, 7.213], [2.327, 8.999, 5.8], [3.513, 9.954, 2.112], [9.232, 0.292, 2.453], [7.068, 3.934, 6.373], [2.29, 10.295, 9.076], [2.63, 5.874, 9.328], [0.983, 2.725, 5.889], [8.239, 9.933, 5.129], [0.461, 4.275, 9.17], [9.499, 3.656, 5.765], [0.714, 6.84, 5.111], [1.122, 0.203, 2.738], [10.471, 8.805, 2.06], [9.113, 3.155, 8.222], [0.126, 2.519, 2.53], [9.465, 8.194, 6.568], [9.219, 9.92, 0.034], [4.347, 9.508, 7.626], [0.408, 1.825, 8.691], [7.969, 6.062, 5.75], [3.066, 1.227, 7.439], [8.631, 7.706, 3.871], [4.215, 5.664, 0.835], [1.539, 5.654, 1.732], [1.252, 4.119, 3.865], [4.515, 8.671, 10.149], [0.077, 6.94, 10.07], [5.304, 6.296, 9.401], [6.353, 4.699, 3.752], [4.152, 0.677, 10.333], [8.174, 1.262, 6.558], [1.234, 7.745, 7.609], [6.934, 8.227, 9.874], [10.267, 5.647, 7.288], [1.607, 0.846, 0.236], [3.409, 6.768, 4.46], [6.729, 10.82, 9.148], [1.803, 7.962, 2.985], [0.182, 9.263, 4.511], [2.583, 7.7, 0.682], [6.563, 0.033, 3.357], [5.664, 3.386, 10.593], [4.999, 2.886, 5.331], [3.079, 2.231, 3.405], [8.223, 3.299, 10.698], [5.844, 2.787, 2.162], [3.08, 3.023, 9.597], [5.406, 0.486, 6.059], [10.532, 4.14, 0.566], [3.719, 4.787, 3.147], [10.023, 1.423, 0.073], [9.885, 5.366, 4.031], [10.197, 1.21, 4.749], [4.214, 7.024, 7.17], [6.952, 5.716, 0.993], [2.086, 0.433, 5.023], [4.763, 7.605, 2.288], [10.789, 10.675, 7.076], [8.623, 3.97, 2.502], [5.885, 2.26, 8.195], [7.578, 2.37, 4.368], [7.856, 5.619, 8.884], [6.482, 9.059, 1.366], [0.89, 9.404, 0.215], [4.059, 9.93, 4.421], [6.187, 8.372, 4.433], [10.214, 6.462, 1.927], [6.796, 0.814, 0.574]], "Ta": [[8.447, 0.617, 4.09], [7.135, 3.902, 1.203], [2.185, 1.336, 9.268], [10.031, 3.029, 9.966], [0.253, 9.003, 6.447], [8.467, 4.912, 7.428], [5.314, 8.041, 8.429], [7.408, 9.928, 10.704], [3.675, 10.706, 6.365], [6.455, 2.063, 6.443], [0.93, 5.982, 8.648], [2.688, 7.019, 6.118], [4.687, 3.281, 3.559], [5.764, 1.486, 9.994], [2.21, 9.787, 3.67], [0.682, 7.554, 0.869], [7.725, 8.11, 5.598], [5.452, 9.462, 3.101], [8.011, 4.358, 4.452], [10.8, 4.478, 2.368], [1.25, 2.026, 4.037], [10.398, 7.532, 3.605], [3.202, 6.468, 2.447], [10.718, 0.001, 1.109]]}}, "structure_relaxed_by_dft": {"cubic_cell_side_angstrom": 10.842, "positions_angstrom": {"Hf": [[5.742, 7.203, 0.466], [10.122, 1.781, 6.798], [2.95, 9.732, 0.018], [0.371, 4.755, 5.611], [4.142, 4.7, 9.958]], "O": [[1.974, 5.325, 6.808], [6.763, 8.209, 7.207], [2.337, 8.963, 5.785], [3.512, 9.939, 2.104], [9.215, 0.301, 2.459], [7.055, 3.957, 6.338], [2.276, 10.276, 9.053], [2.625, 5.847, 9.351], [0.973, 2.716, 5.922], [8.203, 9.921, 5.126], [0.423, 4.257, 9.127], [9.479, 3.642, 5.742], [0.745, 6.825, 5.107], [1.113, 0.195, 2.755], [10.442, 8.793, 2.057], [9.053, 3.146, 8.199], [0.15, 2.485, 2.498], [9.467, 8.161, 6.502], [9.235, 9.904, 0.009], [4.347, 9.492, 7.605], [0.382, 1.818, 8.688], [7.932, 6.06, 5.71], [3.053, 1.248, 7.442], [8.597, 7.706, 3.832], [4.238, 5.661, 0.83], [1.546, 5.632, 1.743], [1.239, 4.079, 3.876], [4.523, 8.658, 10.138], [0.073, 6.927, 10.058], [5.32, 6.281, 9.381], [6.408, 4.671, 3.565], [4.132, 0.666, 10.323], [8.143, 1.259, 6.507], [1.252, 7.717, 7.599], [6.932, 8.219, 9.845], [10.24, 5.649, 7.261], [1.579, 0.864, 0.238], [3.407, 6.722, 4.426], [6.696, 10.814, 9.124], [1.792, 7.947, 2.968], [0.196, 9.253, 4.51], [2.599, 7.675, 0.684], [6.55, 0.039, 3.36], [5.681, 3.403, 10.613], [4.98, 2.937, 5.323], [3.06, 2.16, 3.402], [8.198, 3.325, 10.743], [5.805, 2.702, 2.147], [3.101, 3.012, 9.595], [5.383, 0.517, 6.039], [10.544, 4.121, 0.561], [3.721, 4.741, 3.106], [9.966, 1.426, 0.08], [9.873, 5.38, 4.046], [10.182, 1.223, 4.742], [4.225, 7.012, 7.158], [6.979, 5.733, 1.01], [2.059, 0.416, 5.051], [4.775, 7.602, 2.287], [10.737, 10.66, 7.071], [8.687, 3.946, 2.514], [5.889, 2.299, 8.193], [7.542, 2.384, 4.361], [7.859, 5.624, 8.897], [6.486, 9.059, 1.358], [0.909, 9.392, 0.237], [4.044, 9.936, 4.416], [6.149, 8.379, 4.43], [10.212, 6.454, 1.947], [6.799, 0.813, 0.57]], "Ta": [[8.402, 0.635, 4.094], [7.099, 3.917, 1.29], [2.171, 1.346, 9.255], [9.97, 3.03, 9.958], [0.268, 8.987, 6.452], [8.443, 4.917, 7.424], [5.324, 8.033, 8.424], [7.416, 9.923, 10.676], [3.658, 10.699, 6.364], [6.428, 2.092, 6.422], [0.938, 5.961, 8.637], [2.698, 6.987, 6.097], [4.64, 3.213, 3.528], [5.744, 1.5, 9.987], [2.201, 9.757, 3.672], [0.684, 7.542, 0.877], [7.696, 8.106, 5.565], [5.418, 9.455, 3.07], [8.014, 4.385, 4.44], [10.783, 4.443, 2.366], [1.213, 1.998, 4.06], [10.379, 7.527, 3.616], [3.211, 6.45, 2.421], [10.691, 0.011, 1.118]]}}, "run_times": ["melt and quench on the learned potential PET-MAD-S 1.6, 4 runs (99 atoms): 4,277 to 4,806 s each on 4 vCPUs (Intel Xeon).", "r²SCAN+rVV10 relaxation in VASP, 6 runs (99 atoms): 412 to 3,359 s each on 16 vCPUs (AMD EPYC, Intel Xeon).", "r²SCAN response to a field in VASP, 4 runs (99 atoms): 1,517 to 3,330 s each on 16 vCPUs (AMD EPYC, Intel Xeon).", "r²SCAN+rVV10 force constants in VASP, 4 runs (99 atoms): 462 to 1,055 s each on 16 vCPUs (AMD EPYC, Intel Xeon).", "r²SCAN+rVV10 elastic constants in VASP, 6 runs (99 atoms): 957 to 1,702 s each on 16 vCPUs (AMD EPYC, Intel Xeon).", "HSE06 levels in VASP, 4 runs (99 atoms): 189 to 361 s each on 16 vCPUs (AMD EPYC, Intel Xeon).", "r²SCAN optical spectrum in VASP, 4 runs (99 atoms): 473 to 1,021 s each on 16 vCPUs (AMD EPYC, Intel Xeon).", "melt and quench on the learned potential PET-MAD-S 1.6 (with VASP's single points, to correct its pressure), 2 runs (99 atoms): 7,212 to 7,788 s each on 4 vCPUs (AMD EPYC, Intel Xeon)."]}